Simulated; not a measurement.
{"formula": "K5V2S6", "space_group": "C2/c", "property": "electric field gradients and quadrupole couplings", "method": {"name": "r²SCAN+rVV10", "program": "dft", "known_error": "In our tests on 74 crystals, none a known magnet or with a U, 83 quadrupole couplings lay typically 10% from the measured ones, but small ones can be far off, and in four salts with nearly degenerate d orbitals Fe's Mössbauer splittings were mostly 1.6 to 3 times too large."}, "notes": ["The gradients are for atoms at rest. Vzz is the tensor's principal value of largest size. A coupling is the size of eQVzz/h, for the isotope's tabulated quadrupole moment Q (Stone, IAEA, INDC(NDS)-0833, 2021). A site's number counts its element's sites in the structure's order.", "The remaining notes are on the crystal's structure and ground state.", "Without a U, the gap in r²SCAN+rVV10 of a compound with moments on an open d shell can be several times too narrow.", "r²SCAN+rVV10 can choose the wrong magnetic order, or give one to a crystal that really has none."], "caution": "Some of these results are doubtful; see the notes after them.", "values": {"sites": {"K1": {"Vzz_1e21_V_per_m2": 1.79, "asymmetry": 0.64, "isotope": "39K", "quadrupole_coupling_size_MHz": 2.61, "highest_NQR_line_MHz": 1.39}, "K2": {"Vzz_1e21_V_per_m2": -1.66, "asymmetry": 0.61, "isotope": "39K", "quadrupole_coupling_size_MHz": 2.42, "highest_NQR_line_MHz": 1.28}, "K3": {"Vzz_1e21_V_per_m2": -2.63, "asymmetry": 0.96, "isotope": "39K", "quadrupole_coupling_size_MHz": 3.84, "highest_NQR_line_MHz": 2.19}, "V": {"Vzz_1e21_V_per_m2": 6.04, "asymmetry": 0.75, "isotope": "51V", "quadrupole_coupling_size_MHz": 7.59, "highest_NQR_line_MHz": 1.53}, "S1": {"Vzz_1e21_V_per_m2": -1.19, "asymmetry": 0.79, "isotope": "33S", "quadrupole_coupling_size_MHz": 2.0, "highest_NQR_line_MHz": 1.1}, "S2": {"Vzz_1e21_V_per_m2": -1.61, "asymmetry": 0.79, "isotope": "33S", "quadrupole_coupling_size_MHz": 2.69, "highest_NQR_line_MHz": 1.48}, "S3": {"Vzz_1e21_V_per_m2": -1.52, "asymmetry": 0.37, "isotope": "33S", "quadrupole_coupling_size_MHz": 2.55, "highest_NQR_line_MHz": 1.3}}}, "structure": {"cell": {"a": 12.262, "b": 7.712, "c": 16.247, "beta": 102.37}, "sites": [["K", "4e", 0, 0.1239, 0.25], ["K", "8f", 0.0626, 0.2412, 0.9987], ["K", "8f", 0.1602, 0.4044, 0.726], ["V", "8f", 0.2287, 0.3556, 0.4319], ["S", "8f", 0.0611, 0.4483, 0.3736], ["S", "8f", 0.1441, 0.0494, 0.636], ["S", "8f", 0.2245, 0.0619, 0.432]], "relaxed_in": "r²SCAN+rVV10", "starting_structure": "a guess, made by putting other elements into another crystal's structure, and relaxing or resizing it with learned potentials"}, "ground_state": {"method": "r²SCAN+rVV10", "program": "dft", "energy_above_hull_meV_per_atom": 7, "magnetic_order": "ferrimagnetic", "kind_of_order_is_decided_in_this_method": false}, "notes_on_the_results": {"notes": ["By Löwdin's projections, V's d orbitals hold 3.76 electrons, and dxy + dx²−y² − (dxz + dyz)/2 − dz² is +0.48, with z along the axis of Vzz. These counts move charge from anions to cations, so they compare only between sites with like neighbours, and to about 0.03 electron. A positive imbalance makes Vzz more positive, but uneven p orbitals, which aren't counted, often outweigh it.", "The gradients are those of the magnetic state, whose order, uneven filling of the orbitals or slight distortion can give a site a gradient or an asymmetry that the structure's symmetry forbids. Where it makes a site's atoms differ, the largest is given. Vzz runs from −2.78 to +6.04 at V, from +1.48 to +1.79 at K1, from −1.66 to −1.51 at K2, from −2.63 to −2.53 at K3, from −1.19 to −0.82 at S1, from −1.61 to +1.25 at S2 and from −1.52 to +1.34 at S3. An NQR line leaves out the hyperfine field of that order, which would split it.", "Where the asymmetry is near 1, Vzz's sign and axis say little.", "The remaining notes are on the crystal's structure and ground state.", "The magnetic order is undecided, since a last start reached a state below the one that is given, and no other orders were tried there.", "Relaxed from the opposed order's symmetrised structure and larger moments, the crystal reaches a state with parallel spins that lies 30 meV per magnetic atom below the state that is given, with a gap of about 0.5 eV. That shifts atoms by up to 0.08 Å, and the gain includes any tilts or other moves that come with it. So it would distort, and the values are the undistorted crystal's.", "In its magnetic order, a distortion shifts atoms by up to 0.07 Å, which is averaged out in the structure that is given."]}, "run_times": {"this_property": ["r²SCAN+rVV10 single point with electric field gradients (26 atoms, 60 k-points, spin-polarised): 6.1 min on 16 vCPUs (Intel Xeon).", "r²SCAN+rVV10 single point (26 atoms, 60 k-points, spin-polarised): 11 min on 16 vCPUs (Intel Xeon).", "Together these used 4.5 vCPU-hours."]}}